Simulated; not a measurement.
{"formula": "CuNbO3", "space_group": "Pnma", "property": "spin–orbit splittings at the band edges", "method": {"name": "r²SCAN with spin–orbit coupling", "program": "dft", "known_error": "In our tests on 11 semiconductors with no atom heavier than tellurium, r²SCAN's split-off energies were typically 5% under the measured ones (in Carrier and Wei, arXiv:cond-mat/0403409), while its gaps are usually too narrow, and its spin splittings have had only one test against measurement (Sakano et al., arXiv:1205.3005)."}, "notes": ["The bands, and so the gap, were made self-consistent with spin–orbit coupling, with no atom moved.", "The crystal has an inversion, which with time reversal keeps every level twofold, so no band's spins are split.", "Coordinates of k are in the reciprocal axes of the conventional cell.", "The remaining notes are on the crystal's structure and ground state.", "r²SCAN binds monovalent Cu in oxides too weakly against divalent Cu and the metal, by about 0.1 eV for each Cu atom in our test against measurement. So it makes Cu₂O unstable against CuO and Cu, though the real one is stable.", "r²SCAN puts Cu's and Ag's filled d levels too high, so such a compound's gap is typically 0.8 to 1.5 eV too narrow, and can close."], "caution": "The crystal's structure or ground state is in some doubt; see the notes after the results.", "structure": {"cell": {"a": 5.629, "b": 7.718, "c": 5.175}, "sites": [["Cu", "4c", 0.0742, 0.25, 0.4806], ["Nb", "4a", 0, 0, 0], ["O", "4c", 0.0211, 0.25, 0.1104], ["O", "8d", 0.2004, 0.0559, 0.6935]], "relaxed_in": "r²SCAN", "starting_structure": "a calculated one from the Open Quantum Materials Database"}, "values": {"r²SCAN_gap_without_the_coupling_eV": 0.52, "r²SCAN_gap_with_the_coupling_eV": 0.5, "valence_top_at": "near k = (0.42, 0, 0)", "conduction_bottom_at": "zone-boundary point k = (0.5, 0, 0.5)", "valence_spin_splitting_meV": 0, "valence_spin_splitting_coefficient_α_eV_Å": 0, "conduction_spin_splitting_meV": 0, "conduction_spin_splitting_coefficient_α_eV_Å": 0}, "measured": ["Measured on CuNbO3 (C2/m): band gap 1.89 eV (powder, diffuse reflectance).", "Measured on CuNbO3 (monoclinic, C2/m): band gap 2.0 eV."], "ground_state": {"method": "r²SCAN", "program": "dft", "energy_above_hull_meV_per_atom": 97, "magnetic_order": "none"}, "notes_on_the_results": {"notes": ["Without the coupling, neither edge is a threefold level that lies clear of the other bands, so no split-off energy is given.", "The remaining notes are on the crystal's structure and ground state.", "Another structure of this formula, a measured one (COD 1530352) in space group C2/m, lies 65 meV per atom below the crystal."]}, "run_times": {"this_property": ["r²SCAN+SOC single point with band energies (20 atoms, 72 k-points, with a search for the band edges over many further k-points): 16 s on 16 vCPUs (AMD EPYC)."]}}